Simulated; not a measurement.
{"formula": "Sr3Ca3As4P2", "space_group": "P-62m", "property": "spin–orbit splittings at the band edges", "method": {"name": "r²SCAN with spin–orbit coupling", "program": "dft", "known_error": "In our tests on 11 semiconductors with no atom heavier than tellurium, r²SCAN's split-off energies were typically 5% under the measured ones (in Carrier and Wei, arXiv:cond-mat/0403409), while its gaps are usually too narrow, and its spin splittings have had only one test against measurement (Sakano et al., arXiv:1205.3005)."}, "notes": ["The bands, and so the gap, were made self-consistent with spin–orbit coupling, with no atom moved."], "caution": "The crystal's structure or ground state is in some doubt; see the notes after the results.", "values": {"r²SCAN_gap_without_the_coupling_eV": 0.41, "r²SCAN_gap_with_the_coupling_eV": 0.35, "valence_top_at": "Γ", "conduction_bottom_at": "A", "valence_spin_splitting_meV": 0, "valence_spin_splitting_coefficient_α_eV_Å": "under 0.05", "conduction_spin_splitting_meV": 0, "conduction_spin_splitting_coefficient_α_eV_Å": "under 0.05"}, "structure": {"cell": {"a": 7.951, "c": 6.034}, "sites": [["Sr", "3f", 0.3527, 0, 0], ["Ca", "3g", 0.6948, 0, 0.5], ["As", "4h", "1/3", "2/3", 0.2945], ["P", "2e", 0, 0, 0.1931]], "relaxed_in": "r²SCAN+rVV10", "starting_structure": "a calculated one from the Open Quantum Materials Database"}, "ground_state": {"method": "r²SCAN+rVV10", "program": "dft", "energy_above_hull_meV_per_atom": 18, "magnetic_order": "none"}, "notes_on_the_results": {"notes": ["Without the coupling, neither edge is a threefold level that lies clear of the other bands, so no split-off energy is given.", "Spins at the valence edge: the band's two branches lie within 1 meV of each other. Near Γ they have no splitting that is linear in k, or one with a coefficient under 0.05 eV Å. The fit gives about 0.016, which is too small to be resolved here.", "Spins at the conduction edge: the band's two branches lie within 1 meV of each other. Near A they have no splitting that is linear in k, or one with a coefficient under 0.05 eV Å.", "The remaining notes are on the crystal's structure and ground state.", "In r²SCAN+rVV10, a gap as narrow as this crystal's is often half the real one, or less."]}, "run_times": {"this_property": ["r²SCAN single point, 2 runs (12 atoms): 14 s (36 k-points) and 18 s (150 k-points) on 4 vCPUs (AMD EPYC).", "r²SCAN single point with band energies (12 atoms, 80 k-points, bands at 64 k-points): 14 s on 16 vCPUs (AMD EPYC).", "r²SCAN single point with band energies (12 atoms, 80 k-points, bands at 6 k-points): 15 s on 4 vCPUs (AMD EPYC).", "r²SCAN+SOC single point with band energies (12 atoms, 80 k-points, with a search for the band edges over many further k-points): 50 s on 16 vCPUs (AMD EPYC).", "Together these used 20 vCPU-minutes."]}}